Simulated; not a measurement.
{"formula": "WS2", "space_group": "P6_3/mmc", "property": "Bader charges", "method": {"name": "r²SCAN+rVV10, with Bader's analysis of the density", "program": "our DFT code", "known_error": "In our tests on over 100 crystals, our DFT code's and VASP's mean charges of an element differed by 0.01 e in the median, and by about 0.3 e at most, in perchlorates, where our DFT code's match a calculation with all the electrons."}, "notes": ["A Bader charge is not an oxidation state: in a salt it's usually smaller, and in an alloy it also counts how the atoms share the space.", "Our own script averages the atoms' charges, and gives any maximum of the density on a bond between two like atoms of a non-metal or metalloid to those atoms.", "The values leave out spin–orbit coupling.", "The remaining notes are on the crystal's structure and ground state.", "The gap in r²SCAN+rVV10 is typically 20 to 30% too narrow, by our tests."], "values": {"mean_charges_e": {"W": 1.45, "S": -0.73}, "mean_basin_volumes_Å3": {"W": 12.7, "S": 20.8}}, "structure": {"cell": {"a": 3.17, "c": 12.492}, "sites": [["W", "2c", "1/3", "2/3", 0.25], ["S", "4f", "1/3", "2/3", 0.6249]], "relaxed_in": "r²SCAN+rVV10", "starting_structure": "a measured one from the Crystallography Open Database"}, "ground_state": {"method": "r²SCAN+rVV10", "program": "our DFT code", "energy_above_hull_meV_per_atom": 0, "magnetic_order": "none"}, "run_times": {"this_property": ["Our DFT code, r²SCAN+rVV10 single point with Bader charges (6 atoms, 432 k-points): 16 s on 4 vCPUs (Intel Xeon)."]}}